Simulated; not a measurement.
{"formula": "Ba4SbAsI2", "space_group": "P2/m", "property": "relaxed structure and formation energy", "method": {"name": "r²SCAN+rVV10", "program": "dft"}, "notes": ["A learned potential took the relaxation's first steps, and DFT finished it. No distortion of lower symmetry was looked for, except any that an order of spins or orbitals brings, so the crystal may be unstable against one.", "The values with spin–orbit coupling rest on a further run, with no atom moved. All the others leave it out.", "The hull is built from a list of measured and predicted phases of these elements, in the same method. Most of those were relaxed by a learned potential and then loosely by DFT, which in a few left the potential's cell as it was.", "A label such as Ba1 counts that element's sites, in the structure's order.", "The formation energy is relative to bcc Ba, rhombohedral Sb, grey As and solid I₂.", "Our list of phases has no other structure of this formula, so none was compared.", "Without spin–orbit coupling, a narrow gap in r²SCAN+rVV10 of a compound of Sb, Te, Hg or Tl can be too wide as well as too narrow."], "values": {"formation_energy_eV_per_atom": -1.705, "energy_above_hull_meV_per_atom": 8, "cohesive_energy_eV_per_atom": 3.91, "band_gap_eV": 1.14, "gap_is_direct": true, "least_direct_gap_eV": 1.14, "density_g_per_cm3": 4.8, "volume_Å3_per_atom": 43.27, "magnetic_order": "none", "formation_energy_with_spin_orbit_eV_per_atom": -1.7, "band_gap_with_spin_orbit_eV": 1.05, "least_direct_gap_with_spin_orbit_eV": 1.05, "dimensions_of_bonding": 3, "is_polar": false, "nearest_neighbours_Å": {"Ba–As": 3.28, "Ba–Sb": 3.38, "Ba–I": 3.66}, "neighbours": {"Ba1": "2 As at 3.30 Å, 1 Sb at 3.39 Å and 3 I (1 at 3.66 and 2 at 3.74 Å)", "Ba2": "1 As at 3.28 Å, 2 Sb at 3.38 Å and 3 I (2 at 3.66 and 1 at 3.76 Å) [BaAsI₃, all to one side, with angles of 83, 85, 92 and 174°]", "Sb": "6 Ba (4 at 3.38 and 2 at 3.39 Å) [octahedron, angles 83 to 97°]", "As": "6 Ba (2 at 3.28 and 4 at 3.30 Å)", "I1": "6 Ba (4 at 3.74 and 2 at 3.76 Å)", "I2": "6 Ba at 3.66 Å"}, "lowest_mixture_of_other_formulas": [{"formula": "Ba2AsI", "space_group": "R-3m", "share_of_atoms": 0.5, "formation_energy_eV_per_atom": -1.756, "structure_is_by_analogy": true}, {"formula": "Ba2SbI", "space_group": "R-3m", "share_of_atoms": 0.5, "formation_energy_eV_per_atom": -1.67, "structure_is_from": "OQMD"}], "energy_above_that_mixture_meV_per_atom": 8}, "structure": {"cell": {"a": 8.549, "b": 4.927, "c": 8.697, "beta": 109.12}, "sites": [["Ba", "2m", 0.2721, 0, 0.7904], ["Ba", "2n", 0.2478, 0.5, 0.2139], ["Sb", "1a", 0, 0, 0], ["As", "1e", 0.5, 0.5, 0], ["I", "1f", 0, 0.5, 0.5], ["I", "1g", 0.5, 0, 0.5]], "relaxed_in": "r²SCAN+rVV10", "before_relaxation": {"source": "a calculated one from the Alexandria database", "space_group": "P2/m", "cell": {"a": 8.664, "b": 4.942, "c": 8.898, "beta": 108.72}, "sites": [["Ba", "2m", 0.2738, 0, 0.7933], ["Ba", "2n", 0.2494, 0.5, 0.2122], ["Sb", "1a", 0, 0, 0], ["As", "1e", 0.5, 0.5, 0], ["I", "1f", 0, 0.5, 0.5], ["I", "1g", 0.5, 0, 0.5]]}}, "notes_on_the_results": {"notes": ["Through its 2 As and 3 I, Ba1 shares edges with 8 Ba, and corners with 9 Ba (Ba–As/I–Ba 85 to 180°). Through its 1 As and 3 I, Ba2 shares edges with 5 Ba, and corners with 10 Ba (Ba–As/I–Ba 85 to 180°). That count leaves out Sb.", "No moments survive from a start with parallel spins.", "The band gap is direct, at Γ."], "on_the_method": {"known_error": "On compounds with a large volume per atom in our tests, it missed measured formation enthalpies by 0.06 eV per atom and volumes by 1.7% on average. Its competing phases and elements may have used any of our builds. Put on one zero, their energies agreed within 0.13 meV per atom in nine of ten, but about one magnetic run in fifty ended in another state."}}, "run_times": {"relaxation_and_ground_state": ["The learned potential PET-MAD, first guess at the structure, which DFT may not use (8 atoms): 10 s on 4 vCPUs (AMD EPYC).", "r²SCAN+rVV10 single point, 2 runs (8 atoms): 12 s (16 k-points) and 24 s (32 k-points, spin-polarised) on 4 vCPUs (Intel Xeon).", "r²SCAN+rVV10 relaxation, 2 runs (8 atoms): 14 s (32 k-points, 5 steps) and 20 s (120 k-points, 3 steps) on 16 vCPUs (Intel Xeon).", "r²SCAN+rVV10 single point with band energies (8 atoms, 32 k-points, bands at 68 k-points): 12 s on 16 vCPUs (Intel Xeon).", "r²SCAN+rVV10 single point with band energies (8 atoms, 32 k-points, bands at 10 k-points): 15 s on 4 vCPUs (Intel Xeon).", "r²SCAN+rVV10+SOC single point with band energies (8 atoms, 16 k-points, bands at 11 k-points): 12 s on 16 vCPUs (AMD EPYC).", "Together these used 20 vCPU-minutes."]}}